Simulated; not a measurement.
{"formula": "LiAg5Cl8", "space_group": "I-4", "property": "electric field gradients and quadrupole couplings", "method": {"name": "r²SCAN", "program": "dft", "known_error": "In our tests on 74 crystals, 83 quadrupole couplings of various elements lay typically 10% from the measured ones, and within 25% four times in five, though small ones can be far off."}, "notes": ["The gradients are for atoms at rest. Vzz is the tensor's principal value of largest size. A coupling is the size of eQVzz/h, for the isotope's tabulated quadrupole moment Q (Stone, IAEA, INDC(NDS)-0833, 2021). A site's number counts its element's sites in the structure's order."], "caution": "Some of these results are doubtful; see the notes after them.", "structure": {"cell": {"a": 8.798, "c": 7.996}, "sites": [["Li", "2a", 0, 0, 0], ["Ag", "2c", 0, 0.5, 0.25], ["Ag", "8g", 0.2219, 0.25, 0.6298], ["Cl", "8g", 0.0393, 0.2274, 0.3633], ["Cl", "8g", 0.0365, 0.2581, 0.8979]], "relaxed_in": "r²SCAN", "starting_structure": "a calculated one from the Alexandria database"}, "values": {"sites": {"Li": {"Vzz_1e21_V_per_m2": 0.12, "asymmetry": 0.0, "isotope": "7Li", "quadrupole_coupling_size_MHz": 0.113, "highest_NQR_line_MHz": 0.057}, "Ag1": {"Vzz_1e21_V_per_m2": 4.27, "asymmetry": 0.0}, "Ag2": {"Vzz_1e21_V_per_m2": 1.87, "asymmetry": 0.8}, "Cl1": {"Vzz_1e21_V_per_m2": 9.64, "asymmetry": 0.72, "Vzz_axis": "at 13° to its shortest bond (to Ag)", "isotope": "35Cl", "quadrupole_coupling_size_MHz": 19.0, "highest_NQR_line_MHz": 10.3}, "Cl2": {"Vzz_1e21_V_per_m2": 11.3, "asymmetry": 0.55, "Vzz_axis": "at right angles to c (towards a neighbouring Ag)", "isotope": "35Cl", "quadrupole_coupling_size_MHz": 22.4, "highest_NQR_line_MHz": 11.8}}}, "ground_state": {"method": "r²SCAN", "program": "dft", "energy_above_hull_meV_per_atom": 27, "magnetic_order": "none"}, "notes_on_the_results": {"notes": ["By Löwdin's projections, Cl1's p orbital along the axis of Vzz holds 1.75 electrons, and the two across it 1.89 each on average; Cl2's p orbital along the axis of Vzz holds 1.75 electrons, and the two across it 1.92 each on average. These counts move charge from anions to cations, so they compare only between sites with like neighbours, and to about 0.03 electron. In our tests an imbalance of under 0.2 electron followed the gradient poorly.", "At Li, Ag1 and Ag2, a coarser mesh of k-points may change the gradient by up to a quarter, or by 0.04 × 10²¹ V/m² where it is small.", "Where the asymmetry is near 1, Vzz's sign and axis say little.", "The remaining notes are on the crystal's structure and ground state.", "The ground state's Fermi level lies about 0.4 eV below a gap of about 2.5 eV, with 2 holes between them for every 14 atoms.", "By the formula's charges, there are holes on its Ag or its anions, which r²SCAN may spread too far. So the real crystal may have moments or a gap, as most other salts with such holes do in our calculations."]}, "run_times": {"this_property": ["r²SCAN single point with electric field gradients, 2 runs (14 atoms): 13 s (288 k-points) and 43 s (9×9×9 k-mesh) on 16 vCPUs (Intel Xeon).", "r²SCAN single point (14 atoms, 288 k-points): 19 s on 16 vCPUs (Intel Xeon).", "Together these used 20 vCPU-minutes."]}}